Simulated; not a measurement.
{"formula": "In2S3", "space_group": "R-3c", "property": "barrier to an ion's migration", "of": {"ion": "In", "charge": 3, "mechanism": "vacancy", "path": "the easiest that leads in all three directions"}, "method": {"name": "r²SCAN in a supercell, on paths from nudged elastic bands in the learned potential PET-MAD", "program": "The DFT code, with UPET 0.3.1 and ASE 3.30 for the paths"}, "notes": ["The barrier is the least energy, above the lowest form of one isolated vacancy, at which the hops that were found join into one network in three directions. The energy to make the vacancy, its binding to other defects, and zero-point motion are left out.", "The supercell has 80 atoms and repeats every 13.2 Å, with the crystal's lattice held. The vacancy is made by removing In³⁺, against a uniform background charge, so no polaron goes with it. A real vacancy may take a lower charge than that.", "The potential's own figures and the size corrections come from structures that the learned potential PET-MAD relaxed and DFT didn't. The potential was trained on r²SCAN, and has no notion of charge.", "Each energy has its own size correction, for the strain between the defect and its periodic copies, which the potential finds in a cell of 320 atoms. By a sum over point charges, the charge's interaction with its copies makes the barrier too low by about 0.8 eV divided by the static permittivity, which wasn't calculated.", "The search follows a limited number of forms and hops, and can miss a lower path.", "Fixed settings of the search for hops, unless a run says otherwise: BFGS relaxes the defect's forms to 0.015 eV/Å or for 150 steps, whichever comes first. Each hop is first relaxed halfway along, in up to 5 of the roomiest ways past the atoms in between. Only hops that may bear on a barrier, and a few more, get a band, by one of those ways. Another way gets one only if its middle lies below that band's top, so a lower way can be missed. A band starts with 5 to 9 images between its ends, and has springs of 1 eV/Å² and the improved tangent. FIRE moves it to 0.3 eV/Å or for 25 steps, and then, with its top image climbing and looser limits for the others, to 0.04 eV/Å or for 80 steps. A band that passes a resting place is split there. A top image that hasn't settled is then moved on its own, by BFGS. A hop is given up if its ends relax to other places, if over 0.12 eV/Å is left on its top image, or if an atom jumps over 2.2 Å between images. In a larger cell BFGS relaxes each form and saddle to 0.01 eV/Å or for 110 steps, with a saddle kept from moving along its unstable mode, or along its band if none is found. It counts as lost there if its fastest atom's distance to one of its 4 nearest neighbours changes by over 0.3 Å. Any band still running 120 minutes into the search is stopped, and so is any relaxation at 180 minutes.", "Fixed settings of the denser bands in PET-MAD: up to 12 hops that still have no saddle, and may decide the easiest path or the barrier that was asked for, get such bands from two starts, and keep the lower. Those have 7 to 35 images between their ends, whatever number the run has set, and springs of 5 eV/Å². FIRE moves them whole for up to 250 steps, and only then do their top images climb, by BFGS. They are given up 220 minutes into the search, and in this potential the search's other two limits on time are 180 minutes longer than usual.", "Fixed settings of DFT's correction of a hop: it takes up to 10 quasi-Newton steps, which start from the potential's force constants and move no atom over 0.2 Å. They end once the next is predicted to change the energy by under 0.02 eV, or 0.06 after the last that is allowed, and that change is added. A saddle whose first forces reach 0.15 eV/Å (rms) is also tested by a step off it, if any step is left.", "The remaining notes are on the crystal's structure and ground state.", "The measured crystal that matches it was made under high pressure, and may be only metastable at normal pressure.", "A real form can lie above another if it is made at high pressure or temperature. DFT can also misrank two forms, as r²SCAN puts rutile above anatase, and hcp Co above bcc."], "values": {"barrier_in_all_three_directions_eV": 1.19, "hops_calculated_in_DFT": [{"between": "two In sites", "length_Å": 3.88, "saddle_above_the_lowest_form_eV": 1.19}, {"between": "two In sites", "length_Å": 4.4, "saddle_above_the_lowest_form_eV": 1.2}], "neighbours_of_the_moving_ion": {"at_the_limiting_saddle": "3 S at 2.33 to 2.52 Å", "nearest_other_atom_there": "S at 3.29 Å", "nearest_S_there_had_they_not_moved": "1.87 to 2.51 Å", "nearest_S_when_it_is_on_its_lattice_site": "6 at 2.57 to 2.71 Å"}, "size_correction_in_the_barrier_eV": -0.09, "by_the_learned_potential_alone": {"barrier_in_all_three_directions_eV": 1.15, "energies_along_the_limiting_hop_without_size_correction_eV": [0.28, 0.5, 0.93, 1.25, 1.02, 0.94, 0.87, 0.56, 0.3], "limiting_hop_bows_by_Å": 0.8}}, "structure": {"cell": {"a": 6.6, "c": 17.729}, "sites": [["In", "12c", 0, 0, 0.1456], ["S", "18e", 0.2996, 0, 0.25]], "relaxed_in": "r²SCAN", "starting_structure": "a measured one from the Crystallography Open Database"}, "ground_state": {"method": "r²SCAN", "program": "dft", "energy_above_hull_meV_per_atom": 21, "magnetic_order": "none"}, "notes_on_the_results": {"notes": ["As the potential relaxes it, without DFT, the vacancy can rest in several forms. The lowest turned up only along one of the paths, and is split, with one In between two empty sites that lie 5.16 Å apart (that In has 6 S at 2.65 Å and 6 In at 3.82 Å). Another, which is 0.26 eV higher, is on a single site.", "The path also needs 1 other kind of hop, with a lower saddle, which this calculation left to the potential.", "On the potential's vacancy and saddle, r²SCAN found forces of 0.08 eV/Å (rms). Relaxing them in r²SCAN moved atoms by up to 0.06 Å. That took 1 step for the vacancy and 1 step for the saddle.", "Of 5 candidate hops, the potential has a finished band for each. With no correction for the cell's size, it has the limiting hop's top at 1.25 eV. The lowest hops that this calculation left to the potential are one of 5.16 Å along c, with its top at 0.70 eV; one of 3.70 Å along c, at 1.39 eV; one of 4.82 Å along ⟨2 −2 1⟩, at 1.89 eV.", "The easiest path, which crosses the crystal along c, takes 1.16 eV, by a calculation that rests partly on structures which only the potential relaxed.", "In the supercell the potential has 1.25 eV for the saddle that limits its own easiest path, and on the same structures, with no atom moved, a second potential, PET-OMat, has 1.19 eV.", "The remaining notes are on the crystal's structure and ground state.", "The crystal lies 21 meV per atom above another structure of this formula, a measured one (COD 4000813) in space group I4_1/amd.", "At its size, the gap in r²SCAN is typically 20 to 40% too narrow, by our tests, and can be under half the real one."]}, "run_times": {"this_property": ["The learned potential PET-MAD, relaxations and nudged elastic bands for a vacancy's hops, then single points of the smaller cell in PET-OMat (79 atoms, at least 5 paths, minima and saddles relaxed again with 319 atoms): 10 min on 16 vCPUs (AMD EPYC).", "The learned potential PET-MAD, finite-difference Hessian to precondition DFT's steps, 3 runs (79 atoms): 48 to 56 s each on 4 vCPUs (Intel Xeon), summing to 2.6 min.", "r²SCAN single point, 6 runs (79 atoms, 1 k-point, charged cell): 35 to 41 s each on 4 vCPUs (AMD EPYC), summing to 3.9 min.", "Together these used 3.2 vCPU-hours."]}}